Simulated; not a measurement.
{"formula": "Ca3BCNCl2", "space_group": "Pnma", "property": "phonon spectrum", "method": {"name": "harmonic phonons by finite displacements in r²SCAN", "program": "The DFT code for the forces and phonopy 4.13 for the interpolation, with our own scripts for the force constants and sums", "known_error": "In our tests of r²SCAN on insulators without moments, the highest optical frequency at Γ, without any longitudinal shift, was typically 1.3% from the measured one (91 crystals) and the entropy at 298 K 1.2% (62), with nine in ten within about 6 and 4%, but one soft polar mode was 30% too low."}, "notes": ["The force constants are from frozen waves at 8 distinct wavevectors, on a superlattice that is at least 7 Å across.", "The LO–TO splitting is from Born charges and ε∞ found by perturbation theory with r²SCAN.", "The optical frequencies at Γ are without the shift of the longitudinal modes.", "On a superlattice under 10 Å across the displacements may be off by 5% or more, since it has few of the long waves on which they rest.", "The sums over the modes are given whether or not the crystal survives to each temperature, and leave out anharmonicity and thermal expansion.", "An instability between the calculated wavevectors could be missed, as could a weak one to a uniform strain.", "The Debye temperature is that of a Debye spectrum with the same mean frequency, and can lie far from the usual one, which rests on the sound waves.", "The dispersion's lines are in the reciprocal axes of the conventional cell, and run from Γ up to the wave that doubles the primitive cell. A point with * is interpolated, which is least sure for the lowest branches, and can make a real mode imaginary. At ζ = 0 the longitudinal modes have their shift for that direction. On a superlattice under 10 Å across, a low mode with * can be off by half or more, as one was in our test of HfVGe. Only the lowest and the highest modes are listed, and … stands for the rest.", "Wavevectors q are in the reciprocal axes of the conventional cell.", "The remaining notes are on the crystal's structure and ground state.", "The gap in r²SCAN is typically 20 to 30% too narrow, by our tests."], "values": {"has_imaginary_modes": false, "highest_frequency_cm-1": 1626, "optical_frequencies_at_gamma_cm-1": [49, 61, 68, 68, 70, 82, 91, 93, 100, 112, 116, 117, 118, 118, 122, 124, 131, 133, 135, 136, 137, 145, 149, 152, 153, 154, 158, 159, 160, 160, 167, 169, 170, 171, 177, 180, 182, 182, 186, 190, 191, 192, 195, 204, 204, 215, 218, 222, 226, 227, 233, 238, 242, 267, 273, 277, 280, 293, 304, 308, 314, 319, 319, 320, 320, 320, 324, 328, 333, 333, 335, 335, 356, 373, 395, 418, 428, 596, 597, 601, 606, 608, 608, 608, 608, 1015, 1016, 1016, 1016, 1555, 1556, 1617, 1620], "highest_longitudinal_frequency_at_gamma_cm-1": 1626, "frequencies_at_zone_boundary_cm-1": {"q = (0, 0, 1/2)": [31, 31, 47, 47, 66, 66, 82, 82, 87, 87, 102, 102, 106, 106, 110, 110, 122, 122, 127, 127, 139, 139, 141, 141, 149, 149, 151, 151, 156, 156, 159, 159, 161, 161, 170, 170, 174, 174, 178, 178, 184, 184, 193, 193, 201, 201, 203, 203, 210, 210, 222, 222, 232, 232, 234, 234, 267, 267, 281, 281, 308, 308, 319, 319, 320, 320, 320, 320, 332, 332, 334, 334, 334, 334, 370, 370, 388, 388, 422, 422, 600, 600, 602, 602, 608, 608, 608, 608, 1015, 1015, 1016, 1016, 1593, 1593, 1620, 1620], "q = (1/2, 0, 0)": [37, 37, 40, 40, 56, 56, 63, 63, 85, 85, 108, 108, 110, 110, 113, 113, 119, 119, 127, 127, 130, 130, 136, 136, 144, 144, 150, 150, 160, 160, 161, 161, 163, 163, 174, 174, 178, 178, 180, 180, 184, 184, 193, 193, 194, 194, 217, 217, 218, 218, 225, 225, 227, 227, 242, 242, 270, 270, 279, 279, 301, 301, 312, 312, 318, 318, 319, 319, 320, 320, 333, 333, 335, 335, 350, 350, 407, 407, 430, 430, 597, 597, 606, 606, 608, 608, 608, 608, 1015, 1015, 1016, 1016, 1555, 1555, 1621, 1621], "q = (1/2, 0, 1/2)": [47, 47, 49, 49, 56, 56, 65, 65, 102, 102, 104, 104, 114, 114, 118, 118, 121, 121, 125, 125, 130, 130, 134, 134, 139, 139, 150, 150, 150, 150, 160, 160, 168, 168, 169, 169, 179, 179, 184, 184, 186, 186, 192, 192, 199, 199, 207, 207, 210, 210, 223, 223, 231, 231, 236, 236, 270, 270, 271, 271, 308, 308, 318, 318, 319, 319, 319, 319, 334, 334, 334, 334, 335, 335, 361, 361, 404, 404, 416, 416, 600, 600, 602, 602, 608, 608, 608, 608, 1015, 1015, 1016, 1016, 1597, 1597, 1610, 1610], "q = (0, 1/2, 1/2)": [103, 103, 108, 108, 124, 124, 126, 126, 137, 137, 139, 139, 145, 145, 146, 146, 151, 151, 153, 153, 157, 157, 157, 157, 161, 161, 162, 162, 172, 172, 172, 172, 176, 176, 180, 180, 197, 197, 198, 198, 203, 203, 208, 208, 209, 209, 212, 212, 220, 220, 227, 227, 242, 242, 245, 245, 258, 258, 268, 268, 285, 285, 289, 289, 294, 294, 297, 297, 322, 322, 323, 323, 371, 371, 372, 372, 421, 421, 421, 421, 594, 594, 595, 595, 619, 619, 619, 619, 1010, 1010, 1010, 1010, 1546, 1546, 1546, 1546], "q = (1/2, 1/2, 1/2)": [105, 105, 105, 105, 125, 125, 125, 125, 137, 137, 137, 137, 145, 145, 145, 145, 154, 154, 154, 154, 156, 156, 156, 156, 164, 164, 164, 164, 169, 169, 169, 169, 177, 177, 177, 177, 197, 197, 197, 197, 208, 208, 208, 208, 213, 213, 213, 213, 219, 219, 219, 219, 244, 244, 244, 244, 263, 263, 263, 263, 288, 288, 288, 288, 295, 295, 295, 295, 322, 322, 322, 322, 371, 371, 371, 371, 421, 421, 421, 421, 594, 594, 594, 594, 619, 619, 619, 619, 1010, 1010, 1010, 1010, 1546, 1546, 1546, 1546], "q = (0, 1/2, 0)": [106, 106, 111, 111, 120, 120, 126, 126, 136, 136, 136, 136, 139, 139, 143, 143, 145, 145, 148, 148, 156, 156, 161, 161, 162, 162, 164, 164, 174, 174, 177, 177, 184, 184, 186, 186, 189, 189, 195, 195, 206, 206, 206, 206, 211, 211, 216, 216, 222, 222, 222, 222, 242, 242, 246, 246, 257, 257, 267, 267, 285, 285, 289, 289, 294, 294, 297, 297, 322, 322, 322, 322, 370, 370, 374, 374, 420, 420, 421, 421, 594, 594, 595, 595, 619, 619, 619, 619, 1010, 1010, 1010, 1010, 1546, 1546, 1546, 1546], "q = (1/2, 1/2, 0)": [108, 108, 108, 108, 123, 123, 123, 123, 134, 134, 134, 134, 143, 143, 143, 143, 147, 147, 147, 147, 158, 158, 158, 158, 166, 166, 166, 166, 174, 174, 174, 174, 181, 181, 181, 181, 194, 194, 194, 194, 206, 206, 206, 206, 214, 214, 214, 214, 222, 222, 222, 222, 244, 244, 244, 244, 262, 262, 262, 262, 288, 288, 288, 288, 295, 295, 295, 295, 322, 322, 322, 322, 372, 372, 372, 372, 420, 420, 420, 420, 594, 594, 594, 594, 619, 619, 619, 619, 1010, 1010, 1010, 1010, 1546, 1546, 1546, 1546]}, "dispersion_cm-1": {"(ζ, 0, 0)": {"ζ = 0": [0, 0, 0, 49, 61, 68, 70, 70, 82, 91, 93, 100, 112, 116, 117, 118, 118, 122, "…", 1016, 1555, 1556, 1617, 1626], "ζ = 1/4*": [19, 20, 34, 51, 54, 55, 63, 79, 80, 90, 102, 106, 106, 112, 115, 117, "…", 1016, 1016, 1555, 1556, 1618, 1625], "ζ = 1/2": [37, 37, 40, 40, 56, 56, 63, 63, 85, 85, 108, 108, 111, 111, 113, 113, 119, 119, 127, 127, 130, 130, 136, 136, 144, 144, 150, 150, 160, 160, "…", 608, 608, 1015, 1015, 1016, 1016, 1555, 1555, 1621, 1621]}, "(0, ζ, 0)": {"ζ = 0": [0, 0, 0, 49, 61, 68, 68, 70, 82, 91, 93, 100, 112, 117, 118, 118, 120, 122, "…", 1016, 1555, 1556, 1617, 1620], "ζ = 1/4*": [61, 75, 87, 91, 91, 102, 105, 110, 111, 118, 121, 124, 124, 127, 128, "…", 1014, 1014, 1546, 1547, 1582, 1584], "ζ = 1/2": [106, 106, 111, 111, 120, 120, 126, 126, 136, 136, 136, 136, 139, 139, 143, 143, 145, 145, 148, 148, 156, 156, 161, 161, 162, 162, 164, 164, 174, 174, 177, 177, "…", 619, 619, 1010, 1010, 1011, 1011, 1546, 1546, 1546, 1546]}, "(0, 0, ζ)": {"ζ = 0": [0, 0, 0, 49, 61, 68, 68, 70, 82, 92, 93, 100, 112, 116, 117, 118, 118, 122, "…", 1016, 1555, 1617, 1618, 1620], "ζ = 1/4*": [16, 24, 43, 51, 63, 67, 70, 73, 77, 96, 97, 102, 104, 109, 111, "…", 1016, 1568, 1610, 1619, 1621], "ζ = 1/2": [31, 31, 47, 47, 66, 66, 82, 82, 87, 87, 102, 102, 106, 106, 110, 110, 122, 122, 127, 127, 139, 139, 141, 141, 149, 149, 151, 151, 156, 156, "…", 608, 608, 608, 608, 1015, 1015, 1016, 1016, 1593, 1593, 1620, 1620]}}, "density_of_states": {"bin_width_cm-1": 100, "percent_of_modes": [6, 39, 23, 13, 3, 3, 5, 0, 0, 0, 4, 0, 0, 0, 0, 4, 1]}, "mean_frequency_cm-1": 335, "mean_frequency_by_element_cm-1": {"Ca": 196, "B": 727, "C": 544, "N": 499, "Cl": 161}, "debye_temperature_of_the_mean_frequency_K": 642, "widest_gap_cm-1": 526, "branch_groups": [{"branches": 80, "range_cm-1": [0, 439], "kinetic_energy_percent": {"Ca": 45, "Cl": 30, "N": 11}}, {"branches": 8, "range_cm-1": [594, 619], "kinetic_energy_percent": {"B": 65, "C": 22, "N": 13}}, {"branches": 4, "range_cm-1": [1008, 1017], "kinetic_energy_percent": {"C": 58, "N": 42}}, {"branches": 4, "range_cm-1": [1543, 1626], "kinetic_energy_percent": {"B": 70, "N": 20, "C": 11}}], "zero_point_energy_meV_per_atom": 62.2, "vibrational_free_energy_meV_per_atom": {"50 K": 62, "100 K": 60, "200 K": 48, "298 K": 28, "600 K": -73, "1000 K": -262}, "vibrational_entropy_J_per_K_mol_atoms": {"50 K": 1.5, "100 K": 6.4, "200 K": 16.3, "298 K": 23.9, "600 K": 39.1, "1000 K": 51.1}, "isochoric_heat_capacity_J_per_K_mol_atoms": {"50 K": 3.8, "100 K": 10.8, "200 K": 17.5, "298 K": 20.1, "600 K": 23.0, "1000 K": 24.1}, "isochoric_specific_heat_at_298_K_J_per_g_K": 0.707, "mean_on_site_force_constant_N_per_m": {"Ca": 104, "B": 487, "C": 290, "N": 330, "Cl": 58}, "rms_displacement_along_one_axis_at_298_K_Å": {"Ca": 0.096, "B": 0.088, "C": 0.094, "N": 0.105, "Cl": 0.108}, "rms_displacement_along_one_axis_at_0_K_Å": {"Ca": 0.051, "B": 0.059, "C": 0.062, "N": 0.063, "Cl": 0.057}, "rms_displacement_by_axis_at_298_K_Å": {"Ca": {"a": 0.096, "b": 0.094, "c": 0.099}, "B": {"a": 0.09, "b": 0.085, "c": 0.088}, "C": {"a": 0.098, "b": 0.095, "c": 0.088}, "N": {"a": 0.117, "b": 0.106, "c": 0.089}, "Cl": {"a": 0.107, "b": 0.114, "c": 0.103}}}, "structure": {"cell": {"a": 13.956, "b": 3.831, "c": 11.129}, "sites": [["Ca", "4c", 0.0978, 0.25, 0.1422], ["Ca", "4c", 0.3087, 0.25, 0.2968], ["Ca", "4c", 0.3647, 0.25, 0.9305], ["B", "4c", 0.2577, 0.25, 0.5972], ["C", "4c", 0.2981, 0.25, 0.7167], ["N", "4c", 0.2259, 0.25, 0.4825], ["Cl", "4c", 0.0593, 0.25, 0.8952], ["Cl", "4c", 0.4864, 0.25, 0.1404]], "relaxed_in": "r²SCAN", "starting_structure": "a calculated one from the Materials Project"}, "ground_state": {"method": "r²SCAN", "program": "dft", "energy_above_hull_meV_per_atom": 0, "magnetic_order": "none"}, "notes_on_the_results": {"notes": ["The zone's boundary is listed only where a wave doubles the cell. The softest mode there has 57% of its kinetic energy on Ca and 27% on Cl, and moves the atoms mostly along b."]}, "run_times": {"this_property": ["r²SCAN single point, 129 runs: from 16 s (32 atoms, 48 k-points) to 69 s (64 atoms, 24 k-points) on 16 vCPUs (AMD EPYC), summing to 80 min.", "r²SCAN DFPT permittivity and Born charges with their ground state (32 atoms, 24 k-points, further k-points of its own for the field's response): 41 s on 16 vCPUs (AMD EPYC).", "phonopy, phonon spectrum and thermal properties from given force constants (32 atoms): 7 s on 4 vCPUs (AMD EPYC).", "phonopy, phonon density of states from given force constants (32 atoms): 3 s on 4 vCPUs (AMD EPYC).", "phonopy, phonon dispersion from given force constants (32 atoms): 2 s on 4 vCPUs (AMD EPYC).", "Together these used 22 vCPU-hours."]}}